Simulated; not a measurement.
{"formula": "GdFe3(BO3)4", "space_group": "R32", "property": "Mössbauer parameters", "of": {"nucleus": "155Gd"}, "method": {"name": "r²SCAN", "program": "dft", "known_error": "In our tests its isomer shifts missed 17 measured ones by 0.02 mm/s on average, of a range of 0.7."}, "notes": ["The parameters are for atoms at rest. Velocities are for the γ ray of 86.5 keV. They are calculated without the U, on the structure and in the magnetic order that r²SCAN+U gave. The coupling is eQVzz, for the ground level's tabulated quadrupole moment Q of +1270 mb (Stone, IAEA, INDC(NDS)-0833, 2021).", "The isomer shift is against a source in SmPd₃, from the density at the nucleus by a straight line that is fitted to the measured shifts of 17 sites. Thirteen of those sites are in closely related silicides, and none is in an oxide. In our tests on three metals, Vzz was 0.4 to 1.6 times the measured one.", "Spin–orbit coupling is left out, which can move the gradients at and beside Gd. In our tests it moved some heavy elements' by next to nothing, and Bi's in Bi₂Se₃ by over half.", "The gradients are those of the magnetic state, whose order, uneven filling of the orbitals or slight distortion can give a site a gradient or an asymmetry that the structure's symmetry forbids.", "The remaining notes are on the crystal's structure and ground state.", "In our tests on oxides, the gap in r²SCAN with a U missed measured ones by 0.5 eV on average, and was about as often too wide as too narrow.", "r²SCAN+U can choose the wrong magnetic order, or give one to a crystal that really has none."], "values": {"sites": {"Gd": {"isomer_shift_mm_per_s": 0.57, "quadrupole_coupling_mm_per_s": -4.11, "Vzz_1e21_V_per_m2": -9.34, "asymmetry": 0, "Vzz_axis": "along c"}}}, "structure": {"cell": {"a": 9.578, "c": 7.6}, "sites": [["Gd", "3a", 0, 0, 0], ["Fe", "9d", 0.5488, 0, 0], ["B", "3b", 0, 0, 0.5], ["B", "9e", 0.4489, 0, 0.5], ["O", "9e", 0.5923, 0, 0.5], ["O", "9e", 0.8562, 0, 0.5], ["O", "18f", 0.0237, 0.2112, 0.1826]], "relaxed_in": "r²SCAN+U (U = 2.5 eV on Fe)", "starting_structure": "a measured one from the Crystallography Open Database"}, "ground_state": {"method": "r²SCAN+U", "program": "dft", "energy_above_hull_meV_per_atom": 10, "magnetic_order": "antiferromagnetic"}, "notes_on_the_results": {"notes": ["No hyperfine field is given, since in our tests at Eu and Gd its contact part was 3 to 8 times the whole measured field."]}, "run_times": {"this_property": ["r²SCAN single point (40 atoms, 3×3×3 k-mesh, spin-polarised): 34 s on 4 vCPUs (AMD EPYC).", "r²SCAN single point (40 atoms, 108 k-points, spin-polarised): 21 s on 16 vCPUs (AMD EPYC).", "r²SCAN single point with electric field gradients (40 atoms, 108 k-points, spin-polarised): 3.9 min on 16 vCPUs (AMD EPYC).", "Together these used 70 vCPU-minutes."]}}